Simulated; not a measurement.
{"formula": "Na4Al3Ge3O12I", "space_group": "P-43n", "property": "lattice thermal conductivity", "of": {"temperature_K": 300}, "method": {"name": "the phonons' Boltzmann equation with three-phonon, four-phonon and isotope scattering, and wave-like tunnelling between branches, on forces from r²SCAN", "program": "The DFT code, phono3py 4.13 and FourPhonon 1.3, with our own scripts for the force constants", "known_error": "In our test of r²SCAN near 300 K on 44 crystals that are bonded in three dimensions, it lay typically 13% above single crystals' measured values and 50% above polycrystals', and one in ten was off by a factor of 2."}, "notes": ["The conductivity is a mean over directions, for the perfect lattice as it is at 0 K, whether or not that survives to this temperature.", "The force constants were fitted to the forces in 32 randomly displaced supercells, with Born charges found by perturbation theory with r²SCAN.", "The strongest bonds set the cubic forces' share, which says little of a loosely held atom.", "The carriers' medians are weighted by the heat that each mode carries, and that of the free path needn't be the product of the other two. These medians follow whichever modes still carry the heat, so more scattering can raise them.", "Branches are counted from the lowest at each wavevector.", "The phonons' mesh has 125 wavevectors, and a listed mode's share of the heat is that of all its equivalent wavevectors together. The modes nearest Γ also stand for the longer waves that the mesh misses, so their shares, and those of the lowest frequencies, depend on the mesh. The four-phonon rates are sampled at random, so the lifetime and share of a mode that is scattered mostly that way can be far off.", "Tunnelling between branches is in the conductivity, and is left out of the shares of the heat and of the medians.", "Wavevectors q are in the reciprocal axes of the conventional cell.", "The values leave out spin–orbit coupling.", "The remaining notes are on the crystal's structure and ground state.", "The gap in r²SCAN is typically 20 to 30% too narrow, by our tests.", "With spin–orbit coupling a gap in r²SCAN is usually too narrow, so it needn't be nearer the real one than the gap without."], "caution": "The crystal's structure or ground state is in some doubt; see the notes after the results.", "values": {"conductivity_W_per_m_K": 2.8, "isotopically_pure_conductivity_W_per_m_K": 2.8, "conductivity_in_100_nm_grains_W_per_m_K": 1.8, "frequency_below_which_heat_is_carried_in_100_nm_grains_cm-1": {"50%": 62, "90%": 164}, "percent_of_heat_by_the_lowest_three_branches_in_100_nm_grains": 39, "lattice_thermal_diffusivity_mm2_per_s": 1.5, "isochoric_heat_capacity_MJ_per_m3_K": 1.81, "heat_carriers": {"median_free_path_nm": 71, "median_speed_km_per_s": 2.2, "median_lifetime_ps": 19, "percent_of_heat_capacity_that_carries_half_the_heat": 0.33}, "frequency_below_which_heat_is_carried_cm-1": {"50%": 35, "90%": 117}, "percent_of_heat_by_frequency_cm-1": {"0 to 40": 60, "40 to 60": 3, "60 to 80": 16, "80 to 100": 8, "100 to 120": 3, "120 to 140": 2, "140 to 160": 1, "160 to 180": 1, "180 to 200": 1, "over 200": 5}, "percent_of_heat_by_branch": {"1": 29, "2": 22, "3": 10, "4": 0, "5": 0, "6": 0, "7 to 138": 38}, "modes_that_carry_the_most_heat": [{"branch": 1, "at": "q = (1/5, 1/5, 0)", "equivalent_wavevectors": 12, "frequency_cm-1": 24, "speed_km_per_s": 2.2, "lifetime_ps": 76, "percent_of_heat": 13.1}, {"branch": 1, "at": "q = (1/5, 0, 0)", "equivalent_wavevectors": 6, "frequency_cm-1": 22, "speed_km_per_s": 2.8, "lifetime_ps": 74, "percent_of_heat": 12.4}, {"branch": 2, "at": "q = (1/5, 0, 0)", "equivalent_wavevectors": 6, "frequency_cm-1": 22, "speed_km_per_s": 2.8, "lifetime_ps": 74, "percent_of_heat": 12.4}, {"branch": 3, "at": "q = (1/5, 0, 0)", "equivalent_wavevectors": 6, "frequency_cm-1": 37, "speed_km_per_s": 4.4, "lifetime_ps": 19, "percent_of_heat": 7.7}, {"branch": 2, "at": "q = (1/5, 1/5, 0)", "equivalent_wavevectors": 12, "frequency_cm-1": 30, "speed_km_per_s": 2.0, "lifetime_ps": 38, "percent_of_heat": 5.2}, {"branch": 9, "at": "q = (1/5, 1/5, 0)", "equivalent_wavevectors": 12, "frequency_cm-1": 63, "speed_km_per_s": 3.9, "lifetime_ps": 6.4, "percent_of_heat": 3.3}, {"branch": 1, "at": "q = (1/5, 1/5, 1/5)", "equivalent_wavevectors": 8, "frequency_cm-1": 31, "speed_km_per_s": 2.0, "lifetime_ps": 35, "percent_of_heat": 3.0}, {"branch": 2, "at": "q = (1/5, 1/5, 1/5)", "equivalent_wavevectors": 8, "frequency_cm-1": 31, "speed_km_per_s": 2.0, "lifetime_ps": 35, "percent_of_heat": 3.0}], "heat_capacity_weighted_anharmonic_linewidth_percent_of_frequency": 2.6, "cubic_forces_at_classical_thermal_displacements_percent_of_harmonic": 16, "four_phonon_percent_of_heat_carrying_phonons_scattering": 15, "tunnelling_percent_of_conductivity": 17}, "structure": {"cell": {"a": 9.174}, "sites": [["Na", "8e", 0.193, 0.193, 0.193], ["Al", "6c", 0.25, 0.5, 0], ["Ge", "6d", 0.25, 0, 0.5], ["O", "24i", 0.0641, 0.3542, 0.6464], ["I", "2a", 0, 0, 0]], "relaxed_in": "r²SCAN", "starting_structure": "a measured one from the Crystallography Open Database"}, "ground_state": {"method": "r²SCAN", "program": "dft", "energy_above_hull_meV_per_atom": 0, "magnetic_order": "none"}, "notes_on_the_results": {"notes": ["The conductivity would be 16% higher without four-phonon scattering, and 1% higher in the relaxation-time approximation.", "Our own correction for the longest sound waves, which phono3py's mesh samples poorly, gives 18% of the conductivity.", "The grains' walls are taken to scatter every phonon. The conductivity in grains includes 0.46 W/(m K) of tunnelling, which was calculated again with the walls' scattering added to the modes' widths.", "Tunnelling isn't calculated again for the mean values without four-phonon scattering and with one isotope of each element, but is held at 0.46 W/(m K).", "By the fitted force constants, the lowest optical mode at Γ is 39 cm⁻¹, with 87% of its kinetic energy on I and 11% on Na; and the lowest mode of the waves that double the cell, at M, is 30 cm⁻¹, with 72% of its kinetic energy on I and 13% on Na. Under 40 cm⁻¹ the fit can be off by tens of cm⁻¹, and can hide a weak instability. A mode can be low because its atoms are heavy, so these shares needn't show which atom is held most loosely.", "A separate calculation of its harmonic spectrum, by frozen waves, found no imaginary mode at its own wavevectors.", "The remaining notes are on the crystal's structure and ground state.", "The ground state's band edges weren't searched for again with spin–orbit coupling, so its gap with that may be too wide."]}, "run_times": {"this_property": ["Drawing of randomly displaced supercells: 3 s on 4 vCPUs (AMD EPYC).", "r²SCAN single point, 36 runs: from 9 s (138 atoms, 1 k-point) to 86 s (230 atoms, 4 k-points) on 16 vCPUs, summing to 16 min.", "r²SCAN DFPT permittivity and Born charges with their ground state (46 atoms, 3×3×3 k-mesh, further k-points of its own for the field's response): 27 s on 16 vCPUs (AMD EPYC).", "phono3py and FourPhonon, phonon Boltzmann transport with three-phonon scattering and randomly sampled four-phonon processes, after a fit of force constants to given forces (46 atoms, 125 three-phonon q-points): 3.2 min on 16 vCPUs (Intel Xeon).", "Together these used 5.2 vCPU-hours."]}}